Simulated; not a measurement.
{"series": "Exchange of hydroxide, oxide or water for C₆H₈O₇, to give Zr(IV) with 1 × citrate, at a net charge of q", "what_changes": "the net charge q, by protons", "about": "These values are gathered from the members' own records, and the series may have further members that aren't given here. A pair of members is compared in the methods that have both. The methods disagree on it if two put it in opposite orders, each by more than any stated margin, and it's otherwise too close to tell if one is within that margin. Signs are counted likewise. A percentage is null where the mean size is within the margin. Agreement between methods doesn't show that they're right.", "quantities": [{"quantity": "log₁₀ K of exchange, with 12 outer waters", "methods_and_checks": ["Single points in def2-TZVPD and SMD water, with any CCSD(T) in a local approximation (DLPNO) and near its basis limit, on B3LYP-D4's structures and vibrations of the lowest forms that a learned potential proposed, at 25 °C. Any CCSD(T) has ωB97M-V's outer waters. All methods share their arrangements, which scatter by about 6 kJ/mol a solute, so small differences between members may be chance. We found too few measured constants of this sort to check it. As a rough guide, this is the check of our binding constants. Against 553 binding constants that were measured, or follow from measured constants, ωB97M-V's values with 12 outer waters were 2.5 powers of ten off on average (50% of their mean size), with a mean error of +1.8."], "members": [{"member": "q = +2", "note": "[Zr(OH)₂(H₂O)₆]²⁺ + C₆H₈O₇ ⇌ [Zr(C₆H₆O₇)(H₂O)₅]²⁺ + 3 H₂O.", "ωB97M-V": 6.0, "PBE0-D3(BJ)": 9.7, "r²SCAN-D4": 6.4}, {"member": "q = 0", "note": "[Zr(OH)₄(H₂O)₂] + C₆H₈O₇ ⇌ [Zr(C₆H₅O₇)(OH)(H₂O)₄] + H₂O.", "ωB97M-V": 12.6, "PBE0-D3(BJ)": 9.1, "r²SCAN-D4": 9.4}], "agreement": {"margin": 0.5, "all methods": {"on_each_member's_sign": {"agree": 2, "disagree": 0}, "on_each_pair's_order": {"agree": 0, "disagree": 1}}, "PBE0-D3(BJ) against ωB97M-V": {"on_each_member's_sign": {"agree": 2, "disagree": 0}, "on_each_pair's_order": {"agree": 0, "disagree": 1}, "mean_difference": 0.1, "mean_absolute_difference_as_percent_of_the_mean_size": 38.7, "mean_absolute_difference_in_changes_between_members_as_percent_of_their_mean_size": 109.1}, "r²SCAN-D4 against ωB97M-V": {"on_each_member's_sign": {"agree": 2, "disagree": 0}, "on_each_pair's_order": {"agree": 1, "disagree": 0}, "mean_difference": -1.4, "mean_absolute_difference_as_percent_of_the_mean_size": 19.4, "mean_absolute_difference_in_changes_between_members_as_percent_of_their_mean_size": 54.5}}}, {"quantity": "log₁₀ K of exchange, with no outer waters", "methods_and_checks": ["Single points in def2-TZVPD and SMD water, with any CCSD(T) in a local approximation (DLPNO) and near its basis limit, on B3LYP-D4's structures and vibrations of the lowest forms that a learned potential proposed, at 25 °C. Each species' form was chosen by ωB97M-V, allowing for outer waters, and so needn't be its lowest without them, or in another method. We found too few measured constants of this sort to check it. As a rough guide, this is the check of our binding constants. Against 553 binding constants that were measured, or follow from measured constants, ωB97M-V's values with no outer waters were 9.3 powers of ten off on average (185% of their mean size), with a mean error of +9.3."], "members": [{"member": "q = +2", "note": "[Zr(OH)₂(H₂O)₆]²⁺ + C₆H₈O₇ ⇌ [Zr(C₆H₆O₇)(H₂O)₅]²⁺ + 3 H₂O.", "ωB97M-V": 11.3, "PBE0-D3(BJ)": 12.3, "r²SCAN-D4": 10.6, "LC-ωPBE-D3(BJ)": 13.2}, {"member": "q = 0", "note": "[Zr(OH)₄(H₂O)₂] + C₆H₈O₇ ⇌ [Zr(C₆H₅O₇)(OH)(H₂O)₄] + H₂O.", "ωB97M-V": 11.9, "PBE0-D3(BJ)": 10.6, "r²SCAN-D4": 11.8, "LC-ωPBE-D3(BJ)": 11.6}], "agreement": {"margin": 0.5, "all methods": {"on_each_member's_sign": {"agree": 2, "disagree": 0}, "on_each_pair's_order": {"agree": 0, "disagree": 1}}, "PBE0-D3(BJ) against ωB97M-V": {"on_each_member's_sign": {"agree": 2, "disagree": 0}, "on_each_pair's_order": {"agree": 0, "disagree": 1}, "mean_difference": -0.15, "mean_absolute_difference_as_percent_of_the_mean_size": 9.9, "mean_absolute_difference_in_changes_between_members_as_percent_of_their_mean_size": 383.3}, "r²SCAN-D4 against ωB97M-V": {"on_each_member's_sign": {"agree": 2, "disagree": 0}, "on_each_pair's_order": {"agree": 1, "disagree": 0}, "mean_difference": -0.4, "mean_absolute_difference_as_percent_of_the_mean_size": 3.4, "mean_absolute_difference_in_changes_between_members_as_percent_of_their_mean_size": 100.0}, "LC-ωPBE-D3(BJ) against ωB97M-V": {"on_each_member's_sign": {"agree": 2, "disagree": 0}, "on_each_pair's_order": {"agree": 0, "disagree": 1}, "mean_difference": 0.8, "mean_absolute_difference_as_percent_of_the_mean_size": 9.5, "mean_absolute_difference_in_changes_between_members_as_percent_of_their_mean_size": 366.7}}}, {"quantity": "the product's shortest bond from the centre to that ligand, in Å", "methods_and_checks": ["B3LYP-D4 in C-PCM water, with no outer waters. Each species' form was chosen by ωB97M-V, allowing for outer waters, and so needn't be its lowest without them, or in another method."], "members": [{"member": "q = +2", "note": "In [Zr(C₆H₆O₇)(H₂O)₅]²⁺.", "B3LYP-D4": 2.01}, {"member": "q = 0", "note": "In [Zr(C₆H₅O₇)(OH)(H₂O)₄].", "B3LYP-D4": 2.053}]}]}